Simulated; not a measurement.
{"formula": "NaPdInF6", "space_group": "P-31c", "property": "relaxed structure and formation energy", "method": {"name": "r²SCAN", "program": "dft", "known_error": "On oxides and halides in our tests, it missed measured formation enthalpies by 0.07 eV per atom and volumes by 1% on average. Its competing phases and elements may have used any of our builds. Put on one zero, their energies agreed within 0.13 meV per atom in nine of ten, but about one magnetic run in fifty ended in another state."}, "notes": ["A learned potential took the relaxation's first steps, and DFT finished it. No distortion of lower symmetry was looked for, except any that an order of spins or orbitals brings, so the crystal may be unstable against one.", "The hull is built from a list of measured and predicted phases of these elements, in the same method. Most of those were relaxed by a learned potential and then loosely by DFT, which in a few left the potential's cell as it was.", "In our tests the cohesive energies of 22 transition metals missed by 0.4 eV per atom on average, and a compound carries its elements' errors in proportion.", "The formation energy is relative to bcc Na, fcc Pd (ferromagnetic in r²SCAN, unlike the real metal; the moments lower that metal by about 10 meV per Pd atom), tetragonal In and F₂ molecules.", "Our list of phases has no other structure of this formula, so none was compared.", "r²SCAN can choose the wrong magnetic order, or give one to a crystal that really has none."], "caution": "Some of these results are doubtful; see the notes after them.", "structure": {"cell": {"a": 5.635, "c": 9.322}, "sites": [["Na", "2b", 0, 0, 0], ["Pd", "2c", "1/3", "2/3", 0.25], ["In", "2d", "2/3", "1/3", 0.25], ["F", "12i", 0.0128, 0.3555, 0.6327]], "relaxed_in": "r²SCAN", "before_relaxation": {"source": "a calculated one from the Alexandria database", "space_group": "P-31c", "cell": {"a": 5.715, "c": 9.641}, "sites": [["Na", "2b", 0, 0, 0], ["Pd", "2c", "1/3", "2/3", 0.25], ["In", "2d", "2/3", "1/3", 0.25], ["F", "12i", 0.0124, 0.3566, 0.6344]]}}, "values": {"formation_energy_eV_per_atom": -2.371, "energy_above_hull_meV_per_atom": 33, "cohesive_energy_eV_per_atom": 3.8, "band_gap_eV": 2.44, "gap_is_direct": false, "least_direct_gap_eV": 2.77, "density_g_per_cm3": 4.64, "volume_Å3_per_atom": 14.24, "magnetic_order": "ferromagnetic", "kind_of_order_is_decided_in_this_method": false, "net_moment_μB_per_formula_unit": 2.0, "dimensions_of_bonding": 3, "is_polar": false, "nearest_neighbours_Å": {"In–F": 2.09, "Pd–F": 2.18, "Na–F": 2.32}, "neighbours": {"Na": "6 F at 2.32 Å [NaF₆ octahedron, angles 86 to 94°]", "Pd": "6 F at 2.18 Å [PdF₆ octahedron, angles 79 to 97°]", "In": "6 F at 2.09 Å [InF₆ octahedron, angles 83 to 95°]", "F": "1 In at 2.09 Å, 1 Pd at 2.18 Å and 1 Na at 2.32 Å"}, "shortest_distances_of_other_pairs_Å": {"Pd–In": 3.25}, "lowest_mixture_of_other_formulas": [{"formula": "NaInF4", "space_group": "P2_1", "share_of_atoms": 0.667, "formation_energy_eV_per_atom": -2.9, "structure_is_from": "our own calculations"}, {"formula": "PdF2", "space_group": "Pa-3", "share_of_atoms": 0.333, "formation_energy_eV_per_atom": -1.412, "structure_is_from": "the Materials Project"}], "energy_above_that_mixture_meV_per_atom": 33}, "notes_on_the_results": {"notes": ["The lowest orders that were compared lie within 1 meV per magnetic atom of each other, so in this method the crystal would order only below about 10 K, if at all, unless other pairs of spins couple more strongly.", "Through its 6 F, Na shares corners with 6 Pd and 6 In. Through its 6 F, Pd shares edges with 3 In, and corners with 6 Na. Through its 6 F, In shares edges with 3 Pd, and corners with 6 Na.", "The PdF₂ in the mixture lies 2 meV per atom below its usual form, which is in space group P4_2/mnm (COD 2310524).", "The magnetic order is undecided, since the lowest states are too close to rank with confidence.", "The band gap runs from the top of the valence bands at a point near k = (0.66, −0.32, 0.36) in the majority spin to the bottom of the conduction bands at a point near k = (0.43, 0.14, 0.25) in the other. The least direct gap within one spin lies at a point near k = (0.43, 0.14, 0.25). Here k is in the reciprocal axes of the conventional cell.", "Without a U, the gap in r²SCAN of a compound with moments on an open d shell can be several times too narrow."]}, "run_times": {"relaxation_and_ground_state": ["The learned potential PET-MAD, first guess at the structure, which DFT may not use (18 atoms): 11 s on 4 vCPUs (AMD EPYC).", "r²SCAN single point, 8 runs: from 7 s (18 atoms, 24 k-points, light settings) to 25 s (36 atoms, 12 k-points, spin-polarised, light settings) on 4 vCPUs (Intel Xeon), summing to 2.5 min.", "r²SCAN single point, 3 runs (spin-polarised): from 5 s (36 atoms, 12 k-points, light settings) to 27 s (18 atoms, 196 k-points) on 16 vCPUs, summing to 47 s.", "r²SCAN relaxation (18 atoms, 48 k-points, spin-polarised, 6 steps): 14 s on 16 vCPUs (Intel Xeon).", "r²SCAN single point with band energies, 3 runs (18 atoms, 196 k-points, spin-polarised): from 15 s (bands at 21 k-points) to 28 s (bands at 57 k-points) on 16 vCPUs (Intel Xeon), summing to 67 s.", "Together these used 45 vCPU-minutes."]}}